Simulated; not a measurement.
{"formula": "Sr2H2Po", "space_group": "I4/mmm", "property": "orbital make-up of the electronic states", "method": {"name": "r²SCAN, with Löwdin's projections of the states", "program": "our DFT code", "known_error": "In our tests on 61 crystals, our DFT code and VASP agreed within 0.05 eV on a centre and 1 point on a share nine times in ten, but another choice of orbitals often changes a share by 10 to 60% of itself, and typically moves a centre by 0.1 eV, or by 0.3 for an early metal's d and 0.7 for a metal's p."}, "notes": ["Our DFT code projects the states on free atoms' orbitals, made orthogonal by Löwdin's method, and our own script averages over energy, so counts and shares are approximate.", "A shell's centre is the mean energy of the middle 80% of its filled states, over all its element's atoms, and its marks are the means around their 10% and 90% points. Its count includes its share of the bonds, so a formally empty shell has one too.", "Energies are from the valence-band top, and states are counted down to −12 eV, or −17 for Po 6p. A shell may have gaps between its marks, so its centre is a mean and needn't be a level. Weight in a distant band can pull a mark far out, and the centre too.", "The shares of the highest filled and the lowest empty state are means over any states that are degenerate with them. Those within 0.3 eV can differ, since a flatter band nearby can outweigh that state.", "The rest of the states lies in shells that aren't named, such as most elements' outer s, or in no orbital, as between the atoms. Most metals' empty p shells aren't projected on, so their neighbours' counts and shares take in part of that weight.", "The empty d shell of Sr is projected on for the shares, and not for the counts.", "The d shell of Sr is wide enough to take in part of the neighbours' states, so its weight in the filled states can be too high.", "These states are calculated without spin–orbit coupling, which would split Po 6p.", "The remaining notes are on the crystal's structure and ground state.", "Nearly all the compounds of Po from which the hull is built are copies of like elements' compounds, so a missing competing phase is likelier than usual.", "Without spin–orbit coupling, the gap in r²SCAN of a compound of Pb, Bi or Po can be far wider than the real one, as it is in PbTe and Bi₂Te₃.", "With spin–orbit coupling a gap in r²SCAN is usually too narrow, so it needn't be nearer the real one than the gap without."], "structure": {"cell": {"a": 4.247, "c": 13.07}, "sites": [["Sr", "4e", 0, 0, 0.3508], ["H", "4d", 0, 0.5, 0.25], ["Po", "2a", 0, 0, 0]], "relaxed_in": "r²SCAN", "starting_structure": "a guess, made by putting other elements into another crystal's structure, with its cell estimated from like compounds, by learned potentials and a fit to DFT's volumes"}, "values": {"filled_shells": {"H 1s": {"electrons_per_atom": 1.6, "centre_eV": -2.78, "lower_mark_eV": -3.8, "upper_mark_eV": -1.9}, "Po 6p": {"electrons_per_atom": 5.4, "centre_eV": -1.47, "lower_mark_eV": -2.6, "upper_mark_eV": -0.4}}, "shares_within_0.3_eV_of_the_valence_band_top_percent": {"Po 6p": 82, "Sr 4d": 17, "the rest": 1}, "shares_within_0.3_eV_of_the_conduction_band_bottom_percent": {"Sr 4d": 78, "Po 6p": 1, "H 1s": 1, "the rest": 20}, "shares_of_the_highest_filled_state_percent": {"Po 6p": 81, "Sr 4d": 19}, "shares_of_the_lowest_empty_state_percent": {"Sr 4d": 68, "the rest": 32}}, "ground_state": {"method": "r²SCAN", "program": "our DFT code", "energy_above_hull_meV_per_atom": 0, "magnetic_order": "none"}, "run_times": {"this_property": ["Our DFT code, r²SCAN single point with density of states, 2 runs (5 atoms, 6×6×6 k-mesh, 14×14×14 k-mesh for the density of states): 13 to 33 s each on 4 vCPUs.", "Of these, the runs added for the analysis of the shells (methods run: r²SCAN) used 52 vCPU-seconds.", "Of these, the runs added for the analysis of the band edges (methods run: r²SCAN) used 2.2 vCPU-minutes.", "A calculation may also rest on runs that weren't added for it."]}}